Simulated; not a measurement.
{"material": "Pm-3m FeNi₃(111) on R-3m Sb(0001)", "family": "joints between two conductors", "design": {"substrate": "Sb", "film": "FeNi3", "fit": 1}, "method": "One abrupt interface between two stoichiometric slabs in vacuum, at 0 K, with the film strained to the substrate. Indices are on the axes of each space group's standard setting. Each crystal was relaxed beforehand in r²SCAN+rVV10 in VASP. The learned potential PET-MAD ranked its faces and endings, and with D3 chose the arrangement, and but for magnetic metals and some other magnets set the film's thinning and inner displacements and each slab's far face, which DFT holds as they are. r²SCAN+rVV10 in our DFT code (PAW, 480 eV, dipole correction) relaxed up to 6 Å on each side of the interface, and the same atoms of each slab alone, for up to three pairs of endings. The values are those of the pair with the highest work of separation less the cost of its two cuts, which is the potential's less what the bare slabs gain in DFT.", "check_against_measurements": {"summary": "The works were compared with published values for 30 pairs. The 6 pairs of solid elements, whose values rest on estimated surface energies, were 0.27 J/m² off (root mean square), but the 24 of a metal on a carbide, nitride or boride, mostly measured as liquid drops and then raised by 28% (the median by which the solid metals' calculated surface energies exceed their liquids' measured surface tensions), were 1.3 J/m² too high on average, and their differences hardly beat predicting none (1.15 against 1.26 J/m²). The work functions of 41 faces, nearly all of elements, were 0.31 eV off, and 0.11 eV too low on average. Works between other compounds, and the distance, are unchecked. About a fifth of the library was added after this comparison: most of its magnets, ordered alloys and semimetals, every crystal of over 24 atoms, and those with Pr, Nd or a noble gas.", "properties": {"work of separation": {"bar": "missed, with an error in a change of 1.18 J/m², against a bar of 0.45 and 1.44 for predicting no change", "least_change_taken_as_resolved": "1.45 J/m²"}, "contact potential": {"bar": "missed, with an error in a change of 0.41 eV, against a bar of 0.30 and 0.82 for predicting no change", "least_change_taken_as_resolved": "0.45 eV"}}}, "warnings": ["Nothing tests how far the two crystals would react in time, or whether this interface could be grown. Other faces, endings or oxygen contents can give very different values."], "caution": "Some of these results are doubtful; see the notes after them.", "substrate": {"formula": "Sb", "space_group": "R-3m", "lattice_lengths_A": [4.33, 4.33, 11.337], "face": "(0001)", "cells_in_the_ending": 1, "outer_planes_before_relaxing": "Sb, Sb at 1.5 Å", "bare_work_function_eV": 4.27}, "film": {"formula": "FeNi3", "space_group": "Pm-3m", "lattice_lengths_A": [3.505, 3.505, 3.505], "face": "(111)", "cells_in_the_ending": 1, "outer_planes_before_relaxing": "FeNi₃, FeNi₃ at 2.0 Å", "on_the_relaxed_bare_face": "each element's outermost atom lies at a depth of 0.0 Å for Fe and 0.0 Å for Ni", "note": "The lattice lengths are the unstrained crystal's, and the bare levels the strained film's.", "bare_work_function_eV": 5.12}, "fit": "3 cells of FeNi₃(111) on 4 of Sb(0001), with [11-2] along [1-210], in 64.9 Å² and 104 atoms; the film is strained by +0.9% and +0.9% in the plane and −1.0% along its normal", "values": {"work_of_separation_J_per_m2": 1.75, "shortest_distance_across_A": 2.56, "contact_potential_eV": 0.85}, "standard_errors": {}, "definitions": {"work_of_separation_J_per_m2": "The energy to part the interface into two relaxed slabs, with the film still strained.", "shortest_distance_across_A": "The shortest distance between an atom of the substrate and one of the film.", "contact_potential_eV": "The film's work function less the substrate's, on the bare faces that join."}, "search": ["the learned potential PET-MAD, with D3's dispersion, relaxed 32 placings, and has a work of separation of 2.02 J/m² for this one", "Sb ends, before relaxing and in one cell of its face, in Sb, Sb at 1.5 Å", "FeNi₃ ends, before relaxing and in one cell of its face, in FeNi₃, FeNi₃ at 2.0 Å", "the potential has no spin, and was given Cr in place of Fe", "in the search, ferromagnetic FeNi₃ kept its bulk's structure throughout"], "other_endings": [], "bonding": "shortest distance across 2.56 Å (Ni–Sb, the film's atom first); contacts within 1.17 times their covalent radii and 0.7 Å of both atoms' shortest: Ni–Sb 13.9 per nm² at 2.56–2.62 Å, Fe–Sb 4.6 per nm² at 2.72–2.74 Å", "structure": {"cell_A": [[8.659, 0.0, 0.0], [-4.33, 7.499, 0.0], [0.0, 0.0, 38.4]], "symbols": "Sb Sb Sb Sb Sb Sb Sb Sb Sb Sb Sb Sb Sb Sb Sb Sb Sb Sb Sb Sb Sb Sb Sb Sb Sb Sb Sb Sb Sb Sb Sb Sb Fe Ni Ni Ni Fe Ni Ni Ni Fe Ni Ni Ni Fe Ni Ni Ni Fe Ni Ni Ni Fe Ni Ni Ni Fe Ni Ni Ni Fe Ni Ni Ni Fe Ni Ni Ni Fe Ni Ni Ni Fe Ni Ni Ni Fe Ni Ni Ni Fe Ni Ni Ni Fe Ni Ni Ni Fe Ni Ni Ni Fe Ni Ni Ni Fe Ni Ni Ni Fe Ni Ni Ni", "substrate_atoms": 32, "positions_from_the_learned_potential_A": [[0.0, 0.01, 6.7], [2.17, 1.25, 8.21], [0.0, 2.5, 10.53], [2.16, 3.75, 12.02], [2.16, 1.25, 14.28], [-0.0, 2.5, 15.82], [0.05, 0.02, 17.92], [2.23, 1.28, 19.5], [-2.16, 3.75, 6.7], [0.0, 5.0, 8.21], [-2.16, 6.25, 10.53], [-0.0, 7.5, 12.02], [0.0, 5.0, 14.28], [-2.17, 6.23, 15.81], [6.49, 3.71, 17.92], [-0.05, 5.05, 19.5], [4.33, 0.01, 6.7], [6.5, 1.25, 8.21], [4.33, 2.5, 10.53], [6.49, 3.75, 12.02], [6.49, 1.25, 14.28], [4.32, 2.5, 15.81], [4.33, 0.0, 17.85], [6.48, 1.18, 19.5], [2.17, 3.75, 6.7], [4.33, 5.0, 8.21], [2.17, 6.25, 10.53], [4.33, 7.5, 12.02], [4.33, 5.0, 14.28], [2.17, 6.25, 15.81], [2.14, 3.79, 17.92], [4.33, 5.0, 19.58], [2.9, 2.5, 31.7], [0.73, 6.25, 31.7], [5.06, 1.25, 31.7], [2.9, 0.0, 31.7], [4.34, 0.0, 29.69], [2.17, 3.75, 29.69], [2.17, 1.25, 29.69], [4.34, 2.5, 29.69], [5.78, 2.5, 27.69], [3.62, 1.25, 27.69], [3.62, 3.75, 27.69], [5.78, 0.0, 27.69], [2.9, 2.5, 25.68], [0.73, 6.25, 25.68], [5.06, 1.25, 25.68], [2.9, 0.0, 25.68], [4.34, 0.0, 23.68], [2.17, 3.75, 23.68], [2.17, 1.25, 23.68], [4.34, 2.5, 23.68], [5.78, 2.5, 21.68], [3.62, 1.25, 21.68], [-0.71, 6.25, 21.68], [5.78, 0.0, 21.68], [-1.43, 5.0, 31.7], [0.73, 1.25, 31.7], [0.73, 3.75, 31.7], [-1.43, 2.5, 31.7], [0.01, 2.5, 29.69], [-2.15, 6.25, 29.69], [-2.15, 3.75, 29.69], [0.01, 5.0, 29.69], [1.45, 5.0, 27.69], [-0.71, 3.75, 27.69], [-0.71, 6.25, 27.69], [1.45, 2.5, 27.69], [-1.43, 5.0, 25.68], [0.73, 1.25, 25.68], [0.73, 3.75, 25.68], [-1.43, 2.5, 25.68], [0.01, 2.5, 23.68], [-2.15, 6.25, 23.68], [-2.15, 3.75, 23.68], [0.01, 5.0, 23.68], [1.45, 5.0, 21.68], [-0.71, 3.75, 21.68], [-0.71, 1.25, 21.68], [1.45, 2.5, 21.68], [7.23, 0.0, 31.7], [5.06, 3.75, 31.7], [-3.6, 6.25, 31.7], [2.9, 5.0, 31.7], [4.34, 5.0, 29.69], [6.5, 1.25, 29.69], [2.17, 6.25, 29.69], [0.01, 0.0, 29.69], [1.45, 0.0, 27.69], [3.62, 6.25, 27.69], [-0.71, 1.25, 27.69], [-2.88, 5.0, 27.69], [7.23, 0.0, 25.68], [5.06, 3.75, 25.68], [-3.6, 6.25, 25.68], [2.9, 5.0, 25.68], [4.34, 5.0, 23.68], [6.5, 1.25, 23.68], [2.17, 6.25, 23.68], [0.01, 0.0, 23.68], [1.45, 0.0, 21.68], [3.62, 6.25, 21.68], [3.62, 3.75, 21.68], [-2.88, 5.0, 21.68]], "relaxed_positions_A": [[0.0, 0.01, 6.7], [2.17, 1.25, 8.21], [0.0, 2.5, 10.53], [2.16, 3.75, 12.02], [2.16, 1.25, 14.28], [-0.02, 2.51, 15.84], [0.1, 0.0, 17.93], [2.25, 1.37, 19.48], [-2.16, 3.75, 6.7], [0.0, 5.0, 8.21], [-2.16, 6.25, 10.53], [0.0, 7.5, 12.02], [0.0, 5.0, 14.28], [-2.18, 6.25, 15.82], [6.46, 3.69, 17.93], [-0.15, 5.05, 19.48], [4.33, 0.01, 6.7], [6.5, 1.25, 8.21], [4.33, 2.5, 10.53], [6.49, 3.75, 12.02], [6.49, 1.25, 14.28], [4.29, 2.51, 15.82], [4.35, 0.0, 17.85], [6.54, 1.14, 19.48], [2.17, 3.75, 6.7], [4.33, 5.0, 8.21], [2.17, 6.25, 10.53], [4.33, 7.5, 12.02], [4.33, 5.0, 14.28], [2.15, 6.27, 15.82], [2.15, 3.84, 17.93], [4.33, 5.02, 19.58], [2.89, 2.49, 31.71], [0.72, 6.24, 31.71], [5.05, 1.24, 31.71], [2.89, -0.01, 31.71], [4.33, -0.01, 29.71], [2.17, 3.74, 29.71], [2.17, 1.24, 29.71], [4.33, 2.49, 29.71], [5.77, 2.49, 27.71], [3.61, 1.24, 27.71], [3.61, 3.74, 27.71], [5.77, -0.01, 27.71], [2.89, 2.5, 25.7], [0.73, 6.25, 25.69], [5.06, 1.25, 25.69], [2.89, -0.0, 25.69], [4.34, 0.0, 23.64], [2.17, 3.75, 23.68], [2.17, 1.25, 23.7], [4.34, 2.5, 23.69], [5.77, 2.52, 21.7], [3.61, 1.26, 21.68], [-0.72, 6.25, 21.69], [5.79, 0.0, 21.69], [-1.44, 4.99, 31.71], [0.72, 1.24, 31.71], [0.72, 3.74, 31.71], [-1.44, 2.49, 31.71], [0.0, 2.49, 29.71], [-2.16, 6.24, 29.71], [-2.16, 3.74, 29.71], [0.0, 4.99, 29.71], [1.45, 4.99, 27.71], [-0.72, 3.74, 27.71], [-0.72, 6.24, 27.71], [1.45, 2.49, 27.71], [-1.44, 5.0, 25.7], [0.73, 1.25, 25.69], [0.73, 3.75, 25.7], [-1.44, 2.5, 25.69], [0.01, 2.5, 23.65], [-2.15, 6.25, 23.69], [-2.15, 3.75, 23.69], [0.01, 5.0, 23.7], [1.46, 5.0, 21.69], [-0.7, 3.75, 21.69], [-0.72, 1.26, 21.69], [1.44, 2.49, 21.69], [7.22, -0.01, 31.71], [5.05, 3.74, 31.71], [-3.61, 6.24, 31.71], [2.89, 4.99, 31.71], [4.33, 4.99, 29.71], [6.5, 1.24, 29.71], [2.17, 6.24, 29.71], [0.0, -0.01, 29.71], [1.45, -0.01, 27.71], [3.61, 6.24, 27.71], [-0.72, 1.24, 27.71], [-2.88, 4.99, 27.71], [7.22, -0.0, 25.7], [5.06, 3.75, 25.69], [-3.6, 6.25, 25.69], [2.89, 5.0, 25.69], [4.34, 5.0, 23.65], [6.5, 1.25, 23.7], [2.17, 6.26, 23.69], [0.01, 0.0, 23.69], [1.44, -0.01, 21.7], [3.6, 6.26, 21.7], [3.61, 3.74, 21.69], [-2.87, 5.01, 21.69]], "largest_force_eV_per_A": 0.071}, "notes_on_the_results": {"warnings": ["Sb has few states at its Fermi level, which its faces, strain or doping can therefore move, and it's calculated without spin–orbit coupling."]}, "run_times": ["structure search with the learned potential PET-MAD and D3 (104 atoms): 99 s on 16 vCPUs (AMD EPYC).", "r²SCAN+rVV10 relaxation of a slab in our DFT code, 3 runs (32 to 104 atoms): 49 to 946 s each on 16 vCPUs (AMD EPYC, Intel Xeon).", "r²SCAN+rVV10 single point of a slab in our DFT code (104 atoms): 715 s on 60 vCPUs (Intel Xeon).", "r²SCAN+rVV10 single point of a slab in our DFT code, 2 runs (32 to 72 atoms): 69 to 230 s each on 16 vCPUs (Intel Xeon)."]}